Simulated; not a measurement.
{"formula": "V5FeIr4", "space_group": "P4/mmm", "property": "electric field gradients and quadrupole couplings", "method": {"name": "r²SCAN", "program": "dft", "known_error": "These runs use the DFT code's usual PAW data, as the ground state did."}, "notes": ["The gradients are for atoms at rest. Vzz is the tensor's principal value of largest size. A coupling is the size of eQVzz/h, for the isotope's tabulated quadrupole moment Q (Stone, IAEA, INDC(NDS)-0833, 2021). A site's number counts its element's sites in the structure's order.", "Spin–orbit coupling is left out, which can move the gradients at and beside Ir. In our tests it moved some heavy elements' by next to nothing, and Bi's in Bi₂Se₃ by over half.", "The gradients are those of the magnetic state, whose order, uneven filling of the orbitals or slight distortion can give a site a gradient or an asymmetry that the structure's symmetry forbids. Where it makes a site's atoms differ, the largest is given. An NQR line leaves out the hyperfine field of that order, which would split it.", "The remaining notes are on the crystal's structure and ground state.", "r²SCAN puts the magnetic metals Cr, Fe and Co too low in energy beside many of their compounds, so one that has been made can seem unstable, most of all where that element is among its competing phases.", "r²SCAN can give a metal moments that are too large, or that the real one lacks, and can choose the wrong order."], "caution": "Some of these results are doubtful; see the notes after them.", "values": {"sites": {"V1": {"Vzz_1e21_V_per_m2": 0.63, "asymmetry": 0.0, "isotope": "51V", "quadrupole_coupling_size_MHz": 0.796, "highest_NQR_line_MHz": 0.17}, "V2": {"Vzz_1e21_V_per_m2": 1.04, "asymmetry": 0.0, "isotope": "51V", "quadrupole_coupling_size_MHz": 1.31, "highest_NQR_line_MHz": 0.281}, "V3": {"Vzz_1e21_V_per_m2": 1.06, "asymmetry": 0.0, "isotope": "51V", "quadrupole_coupling_size_MHz": 1.33, "highest_NQR_line_MHz": 0.286}, "Fe": {"Vzz_1e21_V_per_m2": 1.64, "asymmetry": 0.0}, "Ir1": {"Vzz_1e21_V_per_m2": 8.32, "asymmetry": 0.0, "Vzz_axis": "along c", "isotope": "191Ir", "quadrupole_coupling_size_MHz": 164, "highest_NQR_line_MHz": 82.1}, "Ir2": {"Vzz_1e21_V_per_m2": 8.32, "asymmetry": 0.0, "Vzz_axis": "along c", "isotope": "191Ir", "quadrupole_coupling_size_MHz": 164, "highest_NQR_line_MHz": 82.1}}}, "structure": {"cell": {"a": 2.771, "c": 17.418}, "sites": [["V", "1a", 0, 0, 0], ["V", "2g", 0, 0, 0.2069], ["V", "2g", 0, 0, 0.4118], ["Fe", "1d", 0.5, 0.5, 0.5], ["Ir", "2h", 0.5, 0.5, 0.1021], ["Ir", "2h", 0.5, 0.5, 0.3123]], "relaxed_in": "r²SCAN", "starting_structure": "a calculated one from the Alexandria database"}, "ground_state": {"method": "r²SCAN", "program": "dft", "energy_above_hull_meV_per_atom": 107, "magnetic_order": "ferrimagnetic", "kind_of_order_is_decided_in_this_method": false}, "notes_on_the_results": {"notes": ["By Löwdin's projections in the DFT code, Ir1's d orbitals hold 7.95 electrons, and dxy + dx²−y² − (dxz + dyz)/2 − dz² is −0.05, with z along the axis of Vzz; Ir2's d orbitals hold 7.94 electrons, and dxy + dx²−y² − (dxz + dyz)/2 − dz² is −0.01, with z along the axis of Vzz. These counts move charge from anions to cations, so they compare only between sites with like neighbours, and to about 0.03 electron. A positive imbalance makes Vzz more positive, but uneven p orbitals, which aren't counted, often outweigh it.", "The gradient at Ir1 and Ir2 is less sure than the known error says.", "At V1, V2, V3 and Fe, a coarser mesh of k-points may change the gradient by up to a quarter, or by 0.04 × 10²¹ V/m² where it is small.", "The remaining notes are on the crystal's structure and ground state.", "The magnetic order is undecided, since the lowest states are too close to rank with confidence."]}, "run_times": {"this_property": ["r²SCAN single point with electric field gradients (10 atoms, 2,904 k-points, spin-polarised): 2.6 min on 16 vCPUs (Intel Xeon).", "r²SCAN single point with electric field gradients on a coarser k-mesh as a check (10 atoms, 1,536 k-points, spin-polarised): 6.3 min on 4 vCPUs (Intel Xeon).", "r²SCAN single point (10 atoms, 676 k-points, spin-polarised): 1.7 min on 4 vCPUs (AMD EPYC).", "Together these used 73 vCPU-minutes."]}}